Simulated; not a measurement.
{"formula": "BaTe2", "space_group": "I4/mcm", "property": "spin–orbit splittings at the band edges", "method": {"name": "r²SCAN with spin–orbit coupling", "program": "dft", "known_error": "In our tests on 11 semiconductors with no atom heavier than tellurium, r²SCAN's split-off energies were typically 5% under the measured ones (in Carrier and Wei, arXiv:cond-mat/0403409), while its gaps are usually too narrow, and its spin splittings have had only one test against measurement (Sakano et al., arXiv:1205.3005)."}, "notes": ["The bands, and so the gap, were made self-consistent with spin–orbit coupling, with no atom moved.", "The crystal has an inversion, which with time reversal keeps every level twofold, so no band's spins are split.", "Coordinates of k are in the reciprocal axes of the conventional cell.", "The remaining notes are on the crystal's structure and ground state.", "Without spin–orbit coupling, a narrow gap in r²SCAN+rVV10 of a compound of Sb, Te, Hg or Tl can be too wide as well as too narrow."], "caution": "The crystal's structure or ground state is in some doubt; see the notes after the results.", "structure": {"cell": {"a": 7.204, "c": 8.925}, "sites": [["Ba", "4a", 0, 0, 0.25], ["Te", "8h", 0.1368, 0.6368, 0]], "relaxed_in": "r²SCAN+rVV10", "starting_structure": "a calculated one from the Materials Project"}, "values": {"r²SCAN_gap_without_the_coupling_eV": 0.75, "r²SCAN_gap_with_the_coupling_eV": 0.7, "valence_top_at": "zone-boundary point k = (0, 0, 1)", "conduction_bottom_at": "near k = (0.27, 0.27, 0)", "valence_spin_splitting_meV": 0, "valence_spin_splitting_coefficient_α_eV_Å": 0, "conduction_spin_splitting_meV": 0, "conduction_spin_splitting_coefficient_α_eV_Å": 0}, "ground_state": {"method": "r²SCAN+rVV10", "program": "dft", "energy_above_hull_meV_per_atom": 0, "magnetic_order": "none"}, "notes_on_the_results": {"notes": ["Without the coupling, neither edge is a threefold level that lies clear of the other bands, so no split-off energy is given.", "The remaining notes are on the crystal's structure and ground state.", "Learned potentials relaxed some other structures of this formula and put them higher, and DFT didn't calculate them, so one may still be lower."]}, "run_times": {"this_property": ["r²SCAN single point, 2 runs (6 atoms): 3 s (75 k-points) and 5 s (192 k-points) on 4 vCPUs (AMD EPYC).", "r²SCAN single point with band energies, 2 runs (6 atoms, 5×5×5 k-mesh): 4 s (bands at 11 k-points) and 9 s (bands at 59 k-points) on 4 vCPUs.", "r²SCAN+SOC single point with band energies (6 atoms, 75 k-points, with a search for the band edges): 67 s on 16 vCPUs (AMD EPYC).", "Together these used 19 vCPU-minutes."]}}